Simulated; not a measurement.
{"formula": "LaMg2Ge2", "space_group": "P4/mmm", "property": "relaxed structure and formation energy", "method": {"name": "r²SCAN", "program": "dft", "known_error": "On alloys and other crystals with few anions or none in our tests, it missed measured formation enthalpies by 0.05 eV per atom and volumes by 1.5% on average. Its competing phases and elements may have used any of our builds. Put on one zero, their energies agreed within 0.13 meV per atom in nine of ten, but about one magnetic run in fifty ended in another state."}, "notes": ["A learned potential took the relaxation's first steps, and DFT finished it. No distortion of lower symmetry was looked for, except any that an order of spins or orbitals brings, so the crystal may be unstable against one.", "The hull is built from a list of measured and predicted phases of these elements, in the same method. Most of those were relaxed by a learned potential and then loosely by DFT, which in a few left the potential's cell as it was.", "The states at the Fermi level are averaged over about 0.1 eV.", "The formation energy is relative to double hcp La, hcp Mg and diamond Ge."], "structure": {"cell": {"a": 4.35, "c": 5.933}, "sites": [["La", "1a", 0, 0, 0], ["Mg", "2e", 0, 0.5, 0.5], ["Ge", "2h", 0.5, 0.5, 0.2052]], "relaxed_in": "r²SCAN", "before_relaxation": {"source": "a calculated one, made by putting other elements into a structure from the Materials Project or the Crystallography Open Database and relaxing it with the learned potential PET-OMat", "space_group": "P4/mmm", "cell": {"a": 4.361, "c": 5.935}, "sites": [["La", "1a", 0, 0, 0], ["Mg", "2e", 0, 0.5, 0.5], ["Ge", "2h", 0.5, 0.5, 0.206]]}}, "values": {"formation_energy_eV_per_atom": -0.628, "energy_above_hull_meV_per_atom": 16, "cohesive_energy_eV_per_atom": 3.65, "band_gap_eV": 0.0, "states_at_fermi_level_per_eV_per_atom": 0.32, "unenhanced_sommerfeld_coefficient_mJ_per_K2_per_mol_of_atoms": 0.75, "density_g_per_cm3": 4.92, "volume_Å3_per_atom": 22.45, "magnetic_order": "none", "dimensions_of_bonding": 3, "is_polar": false, "nearest_neighbours_Å": {"Ge–Ge": 2.43, "Mg–Ge": 2.79, "La–Ge": 3.31}, "neighbours": {"La": "8 Ge at 3.31 Å and 8 Mg at 3.68 Å", "Mg": "4 Ge at 2.79 Å, 4 Mg at 3.08 Å and 4 La at 3.68 Å", "Ge": "1 Ge at 2.43 Å, 4 Mg at 2.79 Å and 4 La at 3.31 Å"}, "lowest_mixture_of_other_formulas": [{"formula": "La4Mg5Ge6", "space_group": "Cmc2_1", "share_of_atoms": 0.632, "formation_energy_eV_per_atom": -0.749}, {"formula": "Mg2Ge", "space_group": "Fm-3m", "share_of_atoms": 0.284, "formation_energy_eV_per_atom": -0.351, "structure_is_from": "the Materials Project"}, {"formula": "La3Ge5", "space_group": "Fdd2", "share_of_atoms": 0.084, "formation_energy_eV_per_atom": -0.855, "structure_is_from": "the Materials Project"}], "energy_above_that_mixture_meV_per_atom": 16}, "notes_on_the_results": {"notes": ["Another structure of this formula, one from Alexandria in space group I4/mmm, lies 2 meV per atom above the crystal, which counts as a tie, and has nearly the same volume.", "The relaxed crystal is itself among the listed phases, one built by analogy with a form of LaMg₂Si₂.", "No lower state came from starting with parallel or opposed spins."]}, "run_times": {"relaxation_and_ground_state": ["r²SCAN single point, 9 runs: from 3 s (5 atoms, 256 k-points, light settings) to 14 s (10 atoms, 128 k-points, spin-polarised, light settings) on 4 vCPUs, summing to 83 s.", "r²SCAN relaxation (5 atoms, 360 k-points, 5 steps): 8 s on 4 vCPUs (Intel Xeon 6975P-C).", "r²SCAN single point with band energies (5 atoms, 392 k-points, bands at 193 k-points): 10 s on 4 vCPUs (AMD EPYC).", "Together these used 6.7 vCPU-minutes."]}}